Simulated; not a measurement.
{"formula": "Rb2LiPuF6", "space_group": "Fm-3m", "property": "relaxed structure and formation energy", "method": {"name": "r²SCAN", "program": "dft", "known_error": "On compounds of Pa to Cm in our tests, with or without rVV10, it missed over 50 measured formation enthalpies by 0.07 to 0.08 eV per atom and 147 volumes by 2.2% on average."}, "notes": ["A learned potential took the relaxation's first steps, and DFT finished it. No distortion of lower symmetry was looked for, except any that an order of spins or orbitals brings, so the crystal may be unstable against one.", "The values with spin–orbit coupling rest on a further run, with no atom moved and the spins started along c. All the others leave it out. With Pa to Cm we haven't tested the coupling's effect on the formation energy against measurement, and it can differ much between functionals and between programs.", "The hull is built from a list of measured and predicted phases of these elements, in the same method. Most of those were relaxed by a learned potential and then loosely by DFT, which in a few left the potential's cell as it was.", "In our tests the cohesive energies of Th to Cm missed by up to 1 eV per atom.", "The density takes Pu's mass number as 244.", "The formation energy is relative to bcc Rb, bcc Li, distorted δ-Pu (not its usual form, antiferromagnetic in r²SCAN, unlike the real metal) and F₂ molecules.", "Our list of phases has no other structure of this formula, so none was compared.", "A partly filled 5f shell has several states in r²SCAN, and a calculation can end in one that is up to 0.1 eV per atom above the lowest, with another gap and another ranking of the magnetic orders.", "The moments on plutonium are the spins alone, without the orbital moment, which opposes the spin and is usually as large or larger. The real moments on plutonium, and their order, may be quite different, or they may vanish. With five 5f electrons plutonium's real moment is about 1 μB at most, and with six it is zero, so a larger spin here doesn't mean a larger real moment.", "Plutonium has no stable isotope, so this crystal is radioactive.", "With spin–orbit coupling a gap in r²SCAN is usually too narrow, so it needn't be nearer the real one than the gap without.", "r²SCAN can choose the wrong magnetic order, or give one to a crystal that really has none."], "caution": "Some of these results are doubtful; see the notes after them.", "values": {"formation_energy_eV_per_atom": -3.425, "energy_above_hull_meV_per_atom": 66, "cohesive_energy_eV_per_atom": 4.58, "band_gap_eV": 1.45, "gap_is_direct": true, "least_direct_gap_eV": 1.45, "density_g_per_cm3": 5.42, "volume_Å3_per_atom": 16.43, "magnetic_order": "ferromagnetic", "kind_of_order_is_decided_in_this_method": false, "net_moment_μB_per_formula_unit": 5.0, "formation_energy_with_spin_orbit_eV_per_atom": -3.412, "band_gap_with_spin_orbit_eV": 1.17, "dimensions_of_bonding": 3, "is_polar": false, "nearest_neighbours_Å": {"Li–F": 2.07, "Pu–F": 2.27, "Rb–F": 3.08}, "neighbours": {"Rb": "12 F at 3.08 Å [RbF₁₂ cuboctahedron]", "Li": "6 F at 2.07 Å [LiF₆ octahedron]", "Pu": "6 F at 2.27 Å [PuF₆ octahedron]", "F": "1 Li at 2.07 Å, 1 Pu at 2.27 Å and 4 Rb at 3.08 Å"}, "shortest_distances_of_other_pairs_Å": {"Rb–Li": 3.76, "Rb–Pu": 3.76}, "lowest_mixture_of_other_formulas": [{"formula": "Rb2PuF5", "space_group": "Pnma", "share_of_atoms": 0.8, "formation_energy_eV_per_atom": -3.571, "structure_is_from": "Alexandria"}, {"formula": "LiF", "space_group": "Fm-3m", "share_of_atoms": 0.2, "formation_energy_eV_per_atom": -3.171, "structure_is_from": "the Materials Project"}], "energy_above_that_mixture_meV_per_atom": 66}, "structure": {"cell": {"a": 8.694}, "sites": [["Rb", "8c", 0.25, 0.25, 0.25], ["Li", "4a", 0, 0, 0], ["Pu", "4b", 0.5, 0.5, 0.5], ["F", "24e", 0.2386, 0, 0]], "relaxed_in": "r²SCAN", "before_relaxation": {"source": "a calculated one from the Alexandria database", "space_group": "Fm-3m", "cell": {"a": 8.841}, "sites": [["Rb", "8c", 0.25, 0.25, 0.25], ["Li", "4a", 0, 0, 0], ["Pu", "4b", 0.5, 0.5, 0.5], ["F", "24e", 0.2418, 0, 0]]}}, "notes_on_the_results": {"notes": ["The lowest orders that were compared lie within 1 meV per magnetic atom of each other, so in this method the crystal would order only below about 10 K, if at all, unless other pairs of spins couple more strongly.", "Through its 6 F, Li shares corners with 6 Pu. Through its 6 F, Pu shares corners with 6 Li. That count leaves out Rb.", "The magnetic order is undecided, since the lowest states are too close to rank with confidence.", "A distortion to a lower symmetry strains the crystal by up to 0.4% and shifts atoms by up to 0.02 Å, which is averaged out in the structure that is given. Before that averaging, Pu has 6 F (4 at 2.26 and 2 at 2.30 Å).", "The band gap is direct, at X. Both edges of the gap belong to the majority spin. r²SCAN puts the filled 5f levels of plutonium too high and the empty ones too low, so the real gap may be much wider than r²SCAN's, as it was by 1.5 to 2 eV in our tests of three dioxides.", "A run with spin–orbit coupling can settle in several states, so it was started both afresh and from the saved density of a run without the coupling. The start from the density gives the values with the coupling, since it ended 24 meV per Pu atom below the fresh start, which had a gap of 1.18 eV. These starts can't rule out a still lower state. Each run that read the density was on the DFT code, and its time includes a repeat of the run that saved it."]}, "run_times": {"relaxation_and_ground_state": ["The learned potential PET-OMat, first guess at the structure, which DFT may not use (10 atoms): 8 s on 4 vCPUs (AMD EPYC).", "r²SCAN single point, 13 runs (spin-polarised): from 13 s (10 atoms, 5×5×5 k-mesh, light settings) to 73 s (20 atoms, 64 k-points, light settings) on 4 vCPUs (Intel Xeon), summing to 6.8 min.", "r²SCAN single point, 5 runs (20 atoms, spin-polarised): from 12 s (108 k-points, light settings) to 53 s (256 k-points) on 16 vCPUs, summing to 2.2 min.", "r²SCAN relaxation, 2 runs (spin-polarised, 5 steps): 28 s (10 atoms, 6×6×6 k-mesh) and 85 s (20 atoms, 108 k-points) on 16 vCPUs (Intel Xeon).", "r²SCAN relaxation (10 atoms, 75 k-points, spin-polarised, 9 steps): 1.7 min on 4 vCPUs (Intel Xeon).", "r²SCAN single point with band energies (10 atoms, 6×6×6 k-mesh, bands at 61 k-points, spin-polarised): 14 s on 16 vCPUs (Intel Xeon).", "r²SCAN single point with band energies, 2 runs (10 atoms, spin-polarised): 27 s (75 k-points, bands at 15 k-points) and 40 s (6×6×6 k-mesh, bands at 35 k-points) on 4 vCPUs (Intel Xeon).", "r²SCAN+SOC single point with band energies, 2 runs (10 atoms, 75 k-points): 48 s (bands at 15 k-points) and 1.8 min (with a search for the band edges over many further k-points) on 16 vCPUs (Intel Xeon).", "r²SCAN+SOC single point with band energies, 2 runs (10 atoms, 75 k-points): 2.1 min (bands at 15 k-points) and 4.1 min (with a search for the band edges over many further k-points) on 4 vCPUs (Intel Xeon).", "Together these used 2.9 vCPU-hours."]}}